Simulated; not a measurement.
{"reaction": "W(OiPr)6 → W(OH)(OiPr)5 + propene", "what": "Loss of an alkene from OiPr in hexaisopropoxotungsten, in the gas", "ligands": {"OiPr": "isopropoxo", "OH": "hydroxo"}, "about": "Each species is calculated as one uncharged molecule in vacuum, in its lowest form found, whatever its form in a real solid, liquid or vapour. Molecules are chosen to fill series, and some have never been made.", "series": ["Loss of an alkene from X in WX6, in the gas"], "method": {"program": "The DFT code, in Gaussian basis sets, with all electrons and scalar relativity (X2C).", "structures": "Shapes, conformers and spins were searched with the learned potential OrbMol-v2. The lowest few of each spin were then relaxed in PBE0-D3(BJ), which also gave the harmonic vibrations. That used x2c-TZVPPall on C and H, and the energies' basis on other atoms.", "energies": "Single points on those structures, each with a search for lower electronic states, in x2c-TZVPPall (quadruple zeta from K on) with added diffuse functions, and with no counterpoise correction. Open shells are unrestricted, and so is a singlet where that lowers it. Each species has the spin that is lowest in ωB97M-V, which is the main method. ωB97M(2) is a double hybrid.", "thermal_terms": "An ideal gas at 1 bar, of rigid rotors with PBE0-D3(BJ)'s unscaled harmonic vibrations. The entropy of modes under about 100 cm⁻¹ is damped by Grimme's formula. Only one conformer counts, so entropies and free energies of floppy molecules are rough. All the methods share these terms, and the spin–orbit shift.", "charges_and_bond_orders": "Intrinsic charges and spin populations come from the DFT code's own form of intrinsic atomic orbitals, and bond orders are Wiberg–Mayer indices in similar orbitals.", "spin_orbit_coupling": "Its shift is that of self-consistent two-component PBE0, in a triple-zeta basis with spin–orbit core potentials on heavy atoms. A light degenerate radical has its first-order lowering instead, and a free F, Cl or Br atom has its hydride's shift plus that lowering (an atom's from the DFT code's built-in PBE atom)."}, "check_against_measurements": "This kind of step is unchecked, as the check had no such case. On 16 measured enthalpies of reductive elimination (of H2, CH4, SiH4 or a halogen, mostly from groups 13 and 14), ωB97M-V is off by a mean of 11 kJ/mol (3.7%), and passes the marks that were set beforehand.", "check_of_the_search": "Of 139 random reactions that were searched again, with 2.5 times the effort and other random starts, 0 of 263 species and 2 of 32 saddles came out over 4 kJ/mol lower. The largest fall in a barrier was 41 kJ/mol (13%). The reaction enthalpies moved by a mean of 0.1 kJ/mol (0.04%). That leaves out 1 whose repeat hadn't ended.", "products_less_reactants": {"enthalpy_at_298_K_kJ_per_mol": {"ωB97M-V": 82.7, "PBE0-D3(BJ)": 84.8, "r²SCAN-D4": 81.7, "ωB97M(2)": 84.8}, "agreement": "The 4 values agree on its sign. They span 3 kJ/mol, or 4% of ωB97M-V's.", "its_parts_kJ_per_mol": {"ωB97M-V electronic energy": 93.3, "spin–orbit shift": 0.0, "PBE0-D3(BJ) zero-point energy": -13.2, "heating to 298 K": 2.6}, "PBE0-D3(BJ)_entropy_at_298_K_J_per_mol_K": 211, "ωB97M-V_Gibbs_energy_at_1_bar_kJ_per_mol": {"298 K": 20, "500 K": -25, "700 K": -69}, "D3(BJ)_dispersion's_part_of_PBE0's_value_kJ_per_mol": 27.7}, "barrier": {"path": "One step, in the reactant's spin, in which a hydrogen moves from the alkyl group's second carbon to the ligand's donor atom, whose bond to that group breaks. No other mechanism was searched, and one may be faster.", "search": "It's the lowest found in 48 tries with the learned potential OrbMol-v2, refined in PBE0-D3(BJ). Only the potential's own saddle, which lies close by, was followed downhill to both sides.", "check_against_measurements": "This kind of step is unchecked, as the check had no such case. A check on 9 measured activation energies (of β-hydride elimination from alkyls of B, Al and Ga, and of the decay of SiH4, Si2H6 and GeH4) missed its marks, as only 5 gave a saddle in PBE0. With ωB97M-V added for such saddles, 9 of the same cases give one, and ωB97M-V is off by a mean of 10 kJ/mol (6.3%), and most on Si2H6, whose saddle lies under its products. Its changes between like molecules are 83% off, and too few are clear for a verdict.", "from_the_separate_reactants_to_the_saddle_without_tunnelling": {"enthalpy_at_298_K_kJ_per_mol": {"ωB97M-V": 229.1, "PBE0-D3(BJ)": 231.8, "r²SCAN-D4": 220.4, "ωB97M(2)": 228.6}, "agreement": "The 4 values agree on its sign. They span 11 kJ/mol, or 5% of ωB97M-V's.", "its_parts_kJ_per_mol": {"ωB97M-V electronic energy": 248.9, "spin–orbit shift": -0.2, "PBE0-D3(BJ) zero-point energy": -20.6, "heating to 298 K": 1.0}, "PBE0-D3(BJ)_entropy_at_298_K_J_per_mol_K": 17, "ωB97M-V_Gibbs_energy_at_1_bar_kJ_per_mol": {"298 K": 224, "500 K": 220, "700 K": 216}, "D3(BJ)_dispersion's_part_of_PBE0's_value_kJ_per_mol": -3.0}, "saddle_in_PBE0-D3(BJ)": {"imaginary_wavenumber_cm⁻¹": 876, "breaking": [{"bond": "C–H", "length_Å": 1.194, "order": 0.58}, {"bond": "O–C", "length_Å": 2.367, "order": 0.12}], "forming": [{"bond": "O–H", "length_Å": 1.621, "order": 0.14}], "moving_hydrogen's_intrinsic_charge_e": 0.33, "centre's_intrinsic_charge_e": 2.0, "atoms_Å": "W 0.000 0.000 0.000; C 0.215 -1.730 -3.346; C 0.946 -2.098 -2.067; C 1.221 -3.589 -1.990; O 0.187 -1.720 -0.950; H 0.052 -0.655 -3.386; H 0.791 -2.031 -4.224; H -0.754 -2.236 -3.385; H 1.903 -1.563 -2.056; H 1.848 -3.916 -2.822; H 1.726 -3.841 -1.056; H 0.283 -4.151 -2.031; C 2.911 2.256 -0.754; C 2.524 1.014 -1.538; C 2.866 1.154 -3.011; O 1.160 0.753 -1.403; H 2.709 2.110 0.306; H 2.331 3.114 -1.103; H 3.973 2.479 -0.881; H 3.095 0.168 -1.125; H 3.936 1.322 -3.153; H 2.580 0.255 -3.560; H 2.324 2.000 -3.440; C -2.602 -3.120 1.215; C -2.527 -2.464 -0.022; C -3.538 -1.569 -0.558; O -1.155 -0.861 1.051; H -1.961 -2.172 1.558; H -1.946 -3.969 1.374; H -3.552 -3.129 1.738; H -1.613 -2.579 -0.610; H -3.844 -1.976 -1.531; H -4.406 -1.447 0.087; H -3.056 -0.608 -0.793; C -0.358 1.509 3.358; C 0.540 2.017 2.247; C 0.658 3.528 2.246; O 0.051 1.600 1.001; H -0.436 0.422 3.317; H 0.041 1.798 4.332; H -1.362 1.928 3.255; H 1.536 1.569 2.368; H 1.082 3.881 3.188; H -0.328 3.982 2.119; H 1.298 3.862 1.429; C 1.642 -2.561 2.067; C 2.372 -1.577 1.173; C 3.709 -1.162 1.754; O 1.597 -0.427 0.974; H 0.696 -2.851 1.610; H 1.431 -2.103 3.037; H 2.245 -3.457 2.228; H 2.543 -2.057 0.201; H 3.565 -0.690 2.728; H 4.204 -0.445 1.097; H 4.365 -2.027 1.882; C -1.667 2.960 -1.648; C -1.474 1.564 -2.204; C -2.593 1.152 -3.140; O -1.401 0.642 -1.143; H -1.690 3.693 -2.457; H -2.607 3.023 -1.094; H -0.852 3.210 -0.969; H -0.516 1.530 -2.737; H -2.434 0.138 -3.508; H -3.557 1.191 -2.626; H -2.640 1.824 -3.999"}}, "rates": {"method": "Transition-state theory for this one path, with no tunnelling or recrossing. It's capped where the step or its reverse would outrun the collisions of hard spheres 5 Å across. It's the forward rate alone, in the high-pressure limit, so a small molecule at a reactor's pressure can be far slower, and a surface far faster. The rates aren't checked against measurements, and an error of 10 kJ/mol changes one 8-fold at 300 °C. The methods share their entropies, whose error can be tenfold too, and isn't in the spread.", "200 °C": {"log10_of_the_rate_per_s": {"ωB97M-V": -11.4, "PBE0-D3(BJ)": -11.7, "r²SCAN-D4": -10.4, "ωB97M(2)": -11.3}, "spread_across_methods_in_powers_of_ten": 1.3, "in_ωB97M-V": {"set_by": "the saddle", "ΔH_kJ_per_mol": 230, "log10_of_the_prefactor_of_exp(−ΔH/RT)_per_s": 14.0}}, "300 °C": {"log10_of_the_rate_per_s": {"ωB97M-V": -6.9, "PBE0-D3(BJ)": -7.1, "r²SCAN-D4": -6.1, "ωB97M(2)": -6.8}, "spread_across_methods_in_powers_of_ten": 1.0, "in_ωB97M-V": {"set_by": "the saddle", "ΔH_kJ_per_mol": 230, "log10_of_the_prefactor_of_exp(−ΔH/RT)_per_s": 14.1}}, "400 °C": {"log10_of_the_rate_per_s": {"ωB97M-V": -3.7, "PBE0-D3(BJ)": -3.9, "r²SCAN-D4": -3.0, "ωB97M(2)": -3.6}, "spread_across_methods_in_powers_of_ten": 0.9, "in_ωB97M-V": {"set_by": "the saddle", "ΔH_kJ_per_mol": 230, "log10_of_the_prefactor_of_exp(−ΔH/RT)_per_s": 14.2}}}, "species": [{"species": "W(OiPr)6", "name": "hexaisopropoxotungsten", "formula": "C18H42O6W", "spin": "singlet", "starts_relaxed": {"by the learned potential": 88, "by DFT, until clearly higher": 2}, "in_PBE0-D3(BJ)": {"bonds_to_the_centre": [{"ligand": "OiPr", "count": 3, "distances_Å": {"W–O": 1.917}, "bond_order": 0.81, "relaxed_force_constant_N_per_m": 297, "ligand's_intrinsic_charge_e": -0.37}, {"ligand": "OiPr", "count": 3, "distances_Å": {"W–O": 1.878}, "bond_order": 0.91, "relaxed_force_constant_N_per_m": 358, "ligand's_intrinsic_charge_e": -0.3}], "angles_degrees": {"O–W–O": [83, 88, 92, 97, 169]}, "centre's_charge_e": {"intrinsic": 2.01, "Bader": 3.23}, "dipole_moment_D": 1.41, "highest_filled_level_eV": -7.34, "orbital_gap_eV": 6.05, "zero_point_energy_kJ_per_mol": 1550.6, "entropy_at_298_K_J_per_mol_K": 863, "strongest_harmonic_infrared_bands_[cm⁻¹,km/mol]": [[605, 560], [1021, 782], [1032, 335], [1155, 496], [1193, 452]], "atoms_Å": "W 0.000 0.000 0.000; C 0.200 -1.690 -3.321; C 0.942 -2.086 -2.060; C 1.152 -3.584 -1.968; O 0.220 -1.660 -0.931; H 0.092 -0.607 -3.375; H 0.739 -2.030 -4.208; H -0.795 -2.141 -3.326; H 1.920 -1.587 -2.064; H 1.739 -3.946 -2.814; H 1.675 -3.845 -1.047; H 0.188 -4.098 -1.971; C 3.016 2.161 -0.403; C 2.632 0.975 -1.266; C 3.061 1.157 -2.708; O 1.239 0.791 -1.230; H 2.724 1.987 0.632; H 2.515 3.062 -0.762; H 4.095 2.328 -0.437; H 3.118 0.079 -0.859; H 4.145 1.270 -2.779; H 2.762 0.299 -3.312; H 2.592 2.049 -3.128; C -2.401 -2.656 2.200; C -2.043 -2.161 0.814; C -3.261 -1.917 -0.054; O -1.310 -0.969 0.934; H -3.040 -1.930 2.707; H -1.503 -2.803 2.800; H -2.936 -3.606 2.139; H -1.394 -2.891 0.314; H -3.825 -2.842 -0.184; H -3.913 -1.173 0.408; H -2.960 -1.547 -1.034; C -0.523 1.261 3.529; C 0.376 1.833 2.450; C 0.463 3.344 2.502; O -0.109 1.449 1.189; H -0.571 0.175 3.446; H -0.141 1.523 4.517; H -1.535 1.658 3.429; H 1.377 1.397 2.558; H 0.877 3.670 3.458; H -0.529 3.785 2.386; H 1.102 3.720 1.702; C 1.638 -2.701 1.987; C 2.335 -1.601 1.209; C 3.632 -1.172 1.866; O 1.489 -0.483 1.105; H 0.728 -3.010 1.474; H 1.373 -2.342 2.984; H 2.291 -3.570 2.093; H 2.553 -1.976 0.201; H 3.435 -0.802 2.875; H 4.107 -0.372 1.297; H 4.328 -2.010 1.935; C -1.506 3.088 -1.583; C -1.341 1.708 -2.189; C -2.476 1.340 -3.121; O -1.270 0.754 -1.161; H -1.531 3.846 -2.368; H -2.436 3.144 -1.014; H -0.678 3.308 -0.908; H -0.387 1.673 -2.730; H -2.333 0.336 -3.523; H -3.428 1.365 -2.587; H -2.528 2.042 -3.955"}}, {"species": "W(OH)(OiPr)5", "name": "hydroxopentaisopropoxotungsten", "formula": "C15H36O6W", "spin": "singlet", "starts_relaxed": {"by the learned potential": 56, "by DFT, until clearly higher": 2}, "in_PBE0-D3(BJ)": {"bonds_to_the_centre": [{"ligand": "OH", "count": 1, "distances_Å": {"W–O": 1.933}, "bond_order": 0.82, "relaxed_force_constant_N_per_m": 302, "ligand's_intrinsic_charge_e": -0.4}, {"ligand": "OiPr", "count": 2, "distances_Å": {"W–O": 1.876}, "bond_order": 0.92, "relaxed_force_constant_N_per_m": 363, "ligand's_intrinsic_charge_e": -0.29}, {"ligand": "OiPr", "count": 2, "distances_Å": {"W–O": 1.9}, "bond_order": 0.85, "relaxed_force_constant_N_per_m": 314, "ligand's_intrinsic_charge_e": -0.34}, {"ligand": "OiPr", "count": 1, "distances_Å": {"W–O": 1.921}, "bond_order": 0.8, "relaxed_force_constant_N_per_m": 273, "ligand's_intrinsic_charge_e": -0.38}], "angles_degrees": {"O–W–O": [82, 85, 87, 88, 90, 91, 93, 95, 96, 98, 169, 170, 176]}, "centre's_charge_e": {"intrinsic": 2.03, "Bader": 3.23}, "dipole_moment_D": 0.9, "highest_filled_level_eV": -7.35, "orbital_gap_eV": 5.75, "zero_point_energy_kJ_per_mol": 1328.0, "entropy_at_298_K_J_per_mol_K": 809, "strongest_harmonic_infrared_bands_[cm⁻¹,km/mol]": [[607, 406], [1019, 572], [1028, 468], [1155, 568], [1193, 352]], "atoms_Å": "W 0.000 0.000 0.000; O -1.770 0.460 -0.627; H -1.881 1.386 -0.847; C 4.188 0.144 0.283; C 3.000 -0.561 -0.334; C 3.141 -2.070 -0.318; O 1.828 -0.208 0.366; H 4.061 1.227 0.248; H 5.102 -0.111 -0.257; H 4.308 -0.157 1.326; H 2.865 -0.230 -1.372; H 3.251 -2.429 0.708; H 2.260 -2.537 -0.758; H 4.020 -2.374 -0.888; C -2.576 -2.914 0.309; C -1.191 -2.695 0.882; C -0.397 -3.978 1.014; O -0.486 -1.810 0.046; H -3.164 -3.550 0.973; H -2.512 -3.397 -0.668; H -3.090 -1.960 0.188; H -1.275 -2.213 1.864; H 0.598 -3.774 1.413; H -0.287 -4.460 0.040; H -0.905 -4.671 1.687; C 0.482 0.660 -4.056; C -0.139 -0.294 -3.057; C -0.052 -1.741 -3.501; O 0.515 -0.155 -1.822; H -0.031 0.598 -5.018; H 1.536 0.415 -4.210; H 0.419 1.688 -3.695; H -1.194 -0.032 -2.905; H -0.594 -1.889 -4.437; H 0.991 -2.027 -3.655; H -0.481 -2.395 -2.741; C 0.794 3.977 1.122; C 1.281 2.752 0.375; C 1.972 3.115 -0.926; O 0.187 1.909 0.098; H 0.315 3.694 2.060; H 1.628 4.644 1.350; H 0.069 4.525 0.516; H 1.988 2.203 1.010; H 2.286 2.217 -1.458; H 2.850 3.736 -0.737; H 1.288 3.671 -1.571; C -2.579 0.425 2.948; C -1.182 0.939 2.660; C -0.362 1.139 3.917; O -0.517 0.026 1.824; H -3.119 0.263 2.014; H -3.136 1.145 3.552; H -2.531 -0.520 3.494; H -1.256 1.893 2.123; H 0.637 1.501 3.669; H -0.841 1.866 4.577; H -0.260 0.195 4.457"}}, {"species": "propene", "name": "propene", "formula": "C3H6", "smiles": "C=CC", "spin": "singlet"}], "run_times": ["search over shapes, conformers and spins, with the learned potential OrbMol-v2, 3 runs (9 to 67 atoms): 18 to 3,289 s each on 4 vCPUs (AMD EPYC, Intel Xeon).", "PBE0-D3(BJ) relaxations and vibrations, in the DFT code (67 atoms): 122 s on one H200.", "single points in four functionals, with PBE0's charges and bond orders, in the DFT code, 2 runs (67 atoms): 56 s each on one H200.", "PBE0-D3(BJ) relaxations and vibrations, in the DFT code (58 atoms): 2,105 s on 32 vCPUs (AMD EPYC).", "single points in four functionals, with PBE0's charges and bond orders, in the DFT code (58 atoms): 467 s on 32 vCPUs (AMD EPYC).", "PBE0-D3(BJ) relaxations and vibrations, in the DFT code (9 atoms): 12 s on 4 vCPUs (AMD EPYC).", "single points in four functionals, with PBE0's charges and bond orders, in the DFT code (9 atoms): 27 s on 4 vCPUs (AMD EPYC).", "PBE0 single points without and with spin–orbit coupling, in the DFT code, 3 runs (58 to 67 atoms): 44 to 71 s each on 32 vCPUs (AMD EPYC, Intel Xeon).", "PBE0 single points without and with spin–orbit coupling, in the DFT code (9 atoms): 4 s on 4 vCPUs (AMD EPYC).", "search for the saddle point, with the learned potential OrbMol-v2 (67 atoms): 6,246 s on 4 vCPUs (AMD EPYC).", "PBE0-D3(BJ) saddle search and vibrations, in the DFT code (67 atoms): 112 s on one H200."]}